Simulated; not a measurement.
{"formula": "AgBiCr2O8", "space_group": "I-4", "property": "point defect", "of": {"defect": "interstitial O"}, "method": {"name": "DD-RSH-CAM supercell at one k-point, with the atoms held where r²SCAN left them after a search in PBEsol, and corrected for its size", "program": "VASP 6.6.1, with our DFT code for the band gap and the permittivities, and pydefect 0.10.1 for the correction"}, "notes": ["Charges from +2 to −2 were calculated, in a supercell of 60 atoms whose images lie 9.9 Å apart. There, at one mean-value k-point, away from Γ, VASP relaxed 17 defect structures with PBEsol, and then, with r²SCAN, the best at each charge that the defect held. A relaxation stops, often at its first step in the second functional, once it is predicted to gain under 4 meV more in the first or 8 meV in the second, and that gain is counted. One that runs out of steps may have up to 50 meV left. The size correction (after Kumagai and Oba) uses a static permittivity taken as 139 to over 200 by axis. In our DFT code's perturbation theory with r²SCAN a polar vibration is imaginary, at 24i cm⁻¹, so the crystal has no static permittivity of its own, and that vibration is taken as real and very soft.", "Each charge's spin was chosen at a k-point that splits degenerate levels, and in PBEsol unless another came close there, so a higher one may be the true one. Only its likeliest places were calculated, so a lower one may have been missed. Only the nearest neighbours are listed, so longer bonds may be left out.", "The remaining notes are on the crystal's structure and ground state.", "The gap in r²SCAN is typically 20 to 30% too narrow, by our tests.", "With spin–orbit coupling a gap in r²SCAN is usually too narrow, so it needn't be nearer the real one than the gap without."], "caution": "Some of these results are doubtful; see the notes after them.", "values": {"host_band_gap_eV": 3.3}, "structure": {"cell": {"a": 5.069, "c": 11.626}, "sites": [["Ag", "2a", 0, 0, 0], ["Bi", "2c", 0, 0.5, 0.25], ["Cr", "2b", 0, 0, 0.5], ["Cr", "2d", 0, 0.5, 0.75], ["O", "8g", 0.1232, 0.2398, 0.4201], ["O", "8g", 0.1295, 0.7435, 0.8259]], "relaxed_in": "r²SCAN", "starting_structure": "a measured one from the Crystallography Open Database"}, "ground_state": {"method": "r²SCAN", "program": "our DFT code", "energy_above_hull_meV_per_atom": 0, "magnetic_order": "none"}, "notes_on_the_results": {"notes": ["By its imaginary polar vibration the perfect crystal would distort at 0 K, and these numbers are for the undistorted form.", "VASP then ran DD-RSH-CAM on six of the defect's structures and on the perfect cell, with the atoms held. Those are the states that were stable in r²SCAN or might become so, and the hybrid hasn't tested any other charge. The valence-band top is the perfect cell's highest level, moved by r²SCAN's step from its k-point to the true top, and the gap of 3.3 eV is DD-RSH-CAM's by our DFT code. These values leave out spin–orbit coupling, which narrows the ground state's gap by 0.21 eV. DD-RSH-CAM's share of exact exchange falls from 100% at short range to 15% at long range, which is the inverse of the crystal's electronic permittivity, and is half way between at 0.3 Å. Where a band edge is made of d levels whose shell isn't full, DD-RSH-CAM's gap can be far too wide: by 1 to 3 eV in the monoxides from MnO to NiO (Liu et al., 2020, J. Phys.: Condens. Matter 32, 015502). In our tests it is 0.7 eV too wide in TiO₂, whose shell is empty, and in LiCoO₂, whose cobalt has no moment, it is 6.5 eV where HSE06 gives 4.2.", "The study in r²SCAN has these doubts. A separate search, for the crystal's doping limits, found this defect lower, with a formation energy at the valence-band top of 7.36 eV at a charge of −3. So which charges are stable isn't settled, nor is any level or energy that this undercuts. The hybrid ran only on its structures, so a level beside a charge of −3 isn't settled here either.", "As the Fermi level rises through the gap, the defect's charge seems to go from +2 to +1, then 0, then −2. (+2/+1) isn't settled, and came out 0.38 eV above the valence-band top and 2.92 eV below the conduction-band bottom. (+1/0) isn't settled, and came out 1.94 eV above the valence-band top and 1.36 eV below the conduction-band bottom. (0/−2) isn't settled, and came out 2.27 eV above the valence-band top and 1.03 eV below the conduction-band bottom. It takes more than one electron at once (negative U), and there the charge −1 lies 0.54 eV higher.", "Counting from the valence-band top, the study from r²SCAN's energies, in HSE06's gap of 2.5 eV, has (+2/+1) at 0.90 eV; (+1/0) at 1.13 eV; (0/−2) at 1.66 eV. That puts (+2/+1) 1.64 eV, (+1/0) 1.41 eV and (0/−2) 0.88 eV below HSE06's conduction-band bottom.", "At a charge of −2, it has 1 Cr at 1.95 Å and 2 Bi at 2.22 Å, and one O atom has moved 1.4 Å away from it. At a charge of 0, it has 1 O at 1.46 Å. At a charge of +1, with one unpaired electron and 33% of the atoms' spin on one Cr, it has 1 O at 1.34 Å. At a charge of +2, it has 1 O at 1.30 Å.", "At a charge of +2, DD-RSH-CAM leaves a force of 3.7 eV/Å, net of any in the perfect cell, on an atom, so that state might gain up to some tenths of an eV by relaxing.", "At a charge of +1 the host's own atoms have taken moments in the hybrid, which the runs without spin lack. That can make it far too stable, so these levels and energies can't be trusted."], "on_the_method": {"known_error": "This sort of defect wasn't checked systematically, but donors' levels deeper than 0.1 eV were 0.4 eV from measured ones on average, and anion vacancies' 0.2 eV."}}, "run_times": {"this_property": ["Our DFT code, r²SCAN DFPT permittivity and Born charges with their ground state (12 atoms, 128 k-points, further k-points of its own for the field's response): 10 s on 16 vCPUs (Intel Xeon).", "Our DFT code, RPA@r²SCAN dielectric matrix at one q-point with its ground state (12 atoms, 9 k-points, 1,341 empty bands, 150 eV screening cutoff): 63 s on 16 vCPUs (Intel Xeon).", "Our DFT code, DD-RSH-CAM single point (12 atoms, 75 k-points): 41 s on 16 vCPUs (Intel Xeon).", "Our DFT code, DD-RSH-CAM's screened stand-in single point with band energies (12 atoms, 75 k-points, bands at 5 k-points): 73 s on 16 vCPUs (Intel Xeon).", "Our DFT code, r²SCAN single point (12 atoms, 75 k-points): 8 s on 4 vCPUs (Intel Xeon).", "Our DFT code, HSE06 single point with band energies (12 atoms, 75 k-points, bands at 5 k-points): 2.1 min on 16 vCPUs (Intel Xeon).", "Our DFT code, r²SCAN single point with band energies (12 atoms, 128 k-points, bands at 4 k-points): 11 s on 4 vCPUs (Intel Xeon).", "Our DFT code, r²SCAN DFPT Γ-point phonons, permittivity and Born charges with their ground state (12 atoms, 128 k-points, further k-points of its own for the field's response): 30 s on 16 vCPUs (AMD EPYC).", "Our DFT code, r²SCAN DFPT Γ-point phonons with their ground state (12 atoms, 432 k-points): 62 s on 16 vCPUs (AMD EPYC).", "pydefect, finite-size charge corrections, 28 runs: 2 to 5 s each on 4 vCPUs, summing to 80 s.", "Its runs, timed or not, include those on the perfect crystal, and the semilocal search for the defect's structures."]}}